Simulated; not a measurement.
{"material": "amorphous Ta₇₀Al₁₃Si₉Sc₈ oxide", "family": "amorphous high-κ oxides", "design": {"base": "Ta", "second": "Si", "second_percent": 9, "third": "Al", "third_percent": 13, "fourth": "Sc", "fourth_percent": 8, "nitrogen": 0}, "nominal_atomic_percent": {"Al": 4.01, "O": 69.18, "Sc": 2.47, "Si": 2.77, "Ta": 21.57}, "method": "One cell of this glass, which learned potentials quenched from the melt and DFT then relaxed. One cell's values scatter about the glass's. Springs kept the hot anions from pairing. So fast a quench leaves more disorder than a real glass has, and the composition may really crystallise or unmix. VASP then calculated the cells in r²SCAN+rVV10 at one k-point, without spin. A cell counts as relaxed if no force is over 0.15 eV/Å. A learned potential proposes how the ions follow a strain or a field, and directions in which it slides are pinned. That can leave one cell's modulus a fifth too high. The moduli are Voigt's averages, an upper bound. Neighbours are counted within 1.32 times the cation's usual distance to its three nearest anions, and their means are over the cations. The mean bond length averages each kind of bond's median. The formation energy is from the elements' crystals and molecules, whose runs had their own cutoff and k-meshes, with no correction. The electrons' responses are plain r²SCAN's. The spectrum is of independent electrons on a finer mesh, with the empty bands raised by HSE06's shift. Tauc's line is fitted where α is 30,000 to 200,000 per cm, and no gap is given where it ends well below the cells' lowest transitions. The index is at 633 nm, from ε∞ in a finite field, with that spectrum's dispersion.", "check_against_measurements": {"summary": "Against measurements on dense films and bulk glasses of oxides and oxynitrides, this method's mean error, and its root-mean-square error in a change, were: density 1% low and 5% (45 cases); Young's modulus 18% low and 21% (29 cases); index 1% high and 3% (34 cases); dielectric constant κ 3% low and 37% (76 cases); Tauc gap 13% low and 23% (31 cases, and 1 with no value). Over amorphous materials of all sorts, they were 1% high and 2% for 50 bond lengths, and 1% high and 13% for 53 coordination numbers. No formation energy or thermal conductivity was compared.", "properties": {"density": {"bar": "met", "least_change_taken_as_resolved": "12%"}, "Young's modulus": {"bar": "missed, with an error in a change of 21% (23% among films), against a bar of 11% and 64% for predicting no change", "least_change_taken_as_resolved": "26%"}, "refractive index": {"bar": "missed, with an error in a change of 4.1% among films, against a bar of 3.5% and 19% for predicting no change", "least_change_taken_as_resolved": "7%"}, "dielectric constant κ": {"bar": "missed, with an error in a change of 37% (45% among films), against a bar of 15% and 90% for predicting no change", "least_change_taken_as_resolved": "57%"}, "Tauc gap": {"bar": "missed, with an error in a change of 23%, against a bar of 9% and 39% for predicting no change", "least_change_taken_as_resolved": "26%"}, "mean bond length": {"bar": "missed, with an error in a change of 2.7% among films, against a bar of 2% and 22% for predicting no change", "least_change_taken_as_resolved": "4%"}, "mean coordination number": {"bar": "missed, with an error in a change of 13% (15% among films), against a bar of 10% and 69% for predicting no change", "least_change_taken_as_resolved": "17%"}}}, "atoms_in_the_cell": {"Al": 4, "O": 70, "Sc": 2, "Si": 3, "Ta": 22}, "density_g_per_cm3": 6.304, "mean_coordination": 5.29, "mean_bond_length_angstrom": 1.92, "formation_energy_ev_per_atom": -3.066, "static_dielectric_constant": 15.528, "refractive_index": 1.957, "tauc_gap_ev": 4.749, "electronic_dielectric_constant": 3.691, "hse06_gap_between_levels_at_gamma_ev": 4.748, "failures": ["It gave no elastic constants. They came out unstable, which this method's noise can cause."], "structure_from_the_learned_potential": {"cubic_cell_side_angstrom": 11.323, "positions_angstrom": {"Al": [[3.964, 5.468, 6.873], [7.263, 8.532, 7.697], [5.793, 4.204, 11.041], [8.876, 6.451, 3.532]], "O": [[0.674, 9.02, 8.805], [0.962, 7.56, 10.774], [8.802, 1.041, 2.568], [1.792, 5.117, 10.481], [2.982, 5.886, 1.413], [6.456, 10.863, 8.19], [1.864, 4.977, 3.925], [10.386, 5.397, 3.864], [7.931, 10.77, 10.514], [6.095, 1.256, 1.885], [11.296, 5.588, 8.97], [10.962, 1.156, 5.95], [4.794, 7.788, 0.338], [7.282, 7.912, 0.416], [5.113, 10.464, 0.743], [5.211, 5.975, 8.008], [4.825, 5.109, 3.109], [3.729, 0.608, 6.987], [4.5, 3.096, 0.627], [0.186, 7.716, 4.854], [0.075, 11.265, 3.216], [1.679, 3.56, 1.634], [10.881, 3.151, 9.645], [5.988, 8.307, 8.995], [3.638, 10.042, 8.984], [9.32, 10.5, 4.656], [1.042, 2.368, 7.852], [2.117, 2.73, 10.072], [8.942, 8.286, 3.523], [0.464, 6.082, 1.804], [8.628, 1.749, 0.023], [10.577, 7.346, 7.391], [5.965, 8.618, 3.196], [7.008, 8.879, 5.946], [1.566, 11.106, 10.225], [4.409, 5.195, 10.555], [6.794, 11.109, 4.192], [4.632, 4.046, 6.14], [2.352, 9.301, 0.499], [0.083, 4.498, 6.315], [8.676, 9.59, 8.016], [10.355, 0.433, 9.076], [9.102, 6.298, 1.714], [10.271, 3.628, 1.692], [8.946, 4.604, 10.799], [0.483, 8.869, 2.113], [7.189, 6.076, 3.472], [2.749, 7.741, 2.986], [9.436, 7.373, 10.281], [6.917, 3.485, 3.154], [2.491, 2.467, 5.455], [5.51, 2.093, 7.737], [7.232, 4.2, 7.768], [8.028, 1.698, 8.261], [0.078, 1.549, 0.201], [6.746, 5.808, 9.943], [7.61, 10.044, 1.832], [7.75, 6.844, 7.722], [5.339, 1.803, 4.627], [3.196, 7.571, 9.363], [4.582, 0.992, 10.191], [8.469, 1.888, 4.825], [11.314, 2.765, 4.057], [2.877, 0.685, 1.447], [6.479, 3.035, 9.992], [8.946, 6.514, 5.4], [3.666, 6.495, 5.483], [6.644, 5.046, 1.067], [10.327, 10.563, 0.776], [2.549, 4.865, 7.742]], "Sc": [[1.016, 10.931, 1.308], [10.753, 9.193, 3.771]], "Si": [[6.844, 2.779, 8.464], [6.399, 4.947, 2.72], [6.836, 5.688, 8.26]], "Ta": [[2.184, 9.176, 9.913], [2.899, 4.289, 0.408], [6.004, 8.946, 1.344], [9.889, 3.072, 11.278], [8.282, 6.322, 0.123], [4.544, 1.021, 0.779], [3.323, 6.107, 3.701], [4.758, 0.151, 8.513], [8.525, 11.24, 8.827], [10.972, 7.394, 9.243], [0.707, 2.731, 5.952], [0.293, 4.355, 2.826], [7.008, 1.644, 3.583], [0.658, 1.348, 9.748], [7.452, 9.384, 4.259], [10.049, 0.899, 4.266], [1.563, 7.511, 1.377], [10.679, 6.341, 5.792], [4.321, 2.246, 6.062], [4.906, 7.082, 9.905], [1.276, 4.196, 8.914], [8.696, 11.286, 0.916]]}}, "structure_relaxed_by_dft": {"cubic_cell_side_angstrom": 11.235, "positions_angstrom": {"Al": [[3.925, 5.476, 6.817], [7.223, 8.555, 7.749], [5.757, 4.171, 10.915], [8.758, 6.375, 3.558]], "O": [[0.65, 9.076, 8.669], [0.851, 7.616, 10.634], [8.775, 1.016, 2.562], [1.71, 5.193, 10.432], [2.879, 5.817, 1.401], [6.552, 10.597, 8.013], [1.792, 4.947, 3.946], [10.24, 5.297, 3.874], [7.841, 10.645, 10.42], [6.191, 1.18, 1.755], [11.103, 5.69, 8.923], [10.891, 1.129, 5.974], [4.596, 7.68, 0.442], [7.081, 7.775, 0.441], [5.057, 10.332, 0.72], [5.18, 5.979, 7.936], [4.739, 4.999, 3.067], [3.775, 0.515, 6.851], [4.498, 3.046, 0.597], [0.199, 7.585, 4.733], [0.112, 11.193, 3.19], [1.656, 3.493, 1.641], [10.819, 3.175, 9.559], [5.956, 8.255, 9.048], [3.679, 9.909, 8.816], [9.264, 10.42, 4.645], [1.14, 2.396, 7.837], [2.161, 2.851, 10.061], [8.865, 8.2, 3.527], [0.391, 6.03, 1.742], [8.549, 1.694, 11.226], [10.531, 7.395, 7.253], [5.834, 8.541, 3.289], [7.004, 8.806, 5.974], [1.702, 11.096, 10.052], [4.33, 5.128, 10.467], [6.737, 11.037, 4.215], [4.557, 3.998, 6.169], [2.316, 9.257, 0.457], [0.064, 4.457, 6.395], [8.795, 9.398, 8.103], [10.362, 0.435, 9.034], [8.995, 6.232, 1.748], [10.148, 3.539, 1.713], [8.876, 4.556, 10.718], [0.477, 8.792, 2.072], [7.061, 6.042, 3.482], [2.73, 7.718, 2.916], [9.27, 7.393, 10.257], [6.913, 3.454, 3.088], [2.472, 2.408, 5.39], [5.556, 1.995, 7.601], [7.193, 4.178, 7.681], [8.034, 1.661, 8.193], [0.129, 1.558, 0.182], [6.661, 5.708, 9.88], [7.515, 9.881, 1.884], [7.728, 6.846, 7.75], [5.258, 1.845, 4.458], [3.153, 7.498, 9.307], [4.635, 0.915, 10.021], [8.41, 1.886, 4.802], [11.21, 2.743, 4.069], [2.903, 0.696, 1.383], [6.442, 2.981, 9.885], [8.832, 6.444, 5.415], [3.651, 6.467, 5.402], [6.568, 5.008, 1.053], [10.211, 10.497, 0.773], [2.488, 4.991, 7.701]], "Sc": [[1.006, 10.863, 1.315], [10.679, 9.109, 3.738]], "Si": [[6.837, 2.738, 8.36], [6.319, 4.896, 2.698], [6.793, 5.665, 8.192]], "Ta": [[2.166, 9.139, 9.771], [2.834, 4.166, 0.339], [5.862, 8.816, 1.422], [9.816, 3.011, 11.199], [8.194, 6.254, 0.144], [4.57, 0.992, 0.7], [3.265, 6.062, 3.629], [4.837, 0.054, 8.347], [8.547, 11.119, 8.774], [10.753, 7.516, 9.125], [0.702, 2.713, 5.915], [0.271, 4.38, 2.766], [6.984, 1.617, 3.527], [0.732, 1.391, 9.625], [7.386, 9.293, 4.268], [10.002, 0.912, 4.257], [1.573, 7.453, 1.294], [10.586, 6.27, 5.751], [4.3, 2.199, 5.966], [4.854, 7.021, 9.905], [1.189, 4.319, 8.847], [8.552, 11.16, 0.934]]}}, "run_times": ["melt and quench on the learned potential PET-MAD-S 1.6 (with VASP's single points, to correct its pressure), 6 runs (97 to 101 atoms): 10,707 to 11,776 s each on 4 vCPUs (AMD EPYC).", "r²SCAN+rVV10 relaxation in VASP, 6 runs (97 to 101 atoms): 541 to 1,659 s each on 16 vCPUs (AMD EPYC, Intel Xeon).", "r²SCAN response to a field in VASP, 4 runs (97 to 101 atoms): 1,558 to 2,792 s each on 16 vCPUs (AMD EPYC, Intel Xeon).", "r²SCAN+rVV10 force constants in VASP, 4 runs (97 to 101 atoms): 361 to 1,055 s each on 16 vCPUs (AMD EPYC, Intel Xeon).", "r²SCAN+rVV10 elastic constants in VASP, 5 runs (97 to 101 atoms): 578 to 1,410 s each on 16 vCPUs (AMD EPYC, Intel Xeon).", "HSE06 levels in VASP, 4 runs (97 to 101 atoms): 194 to 1,828 s each on 16 vCPUs (AMD EPYC, Intel Xeon).", "r²SCAN optical spectrum in VASP, 4 runs (97 to 101 atoms): 684 to 1,187 s each on 16 vCPUs (AMD EPYC, Intel Xeon).", "r²SCAN response to a field in VASP (again, by damped steps, as the Born charges had missed their sum rule) (101 atoms): 3,321 s on 16 vCPUs (Intel Xeon).", "r²SCAN+rVV10 elastic constants in VASP, with no result: 1,041 s on 16 vCPUs (Intel Xeon)."]}